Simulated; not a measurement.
{"formula": "Cs2SnIBr3", "space_group": "I4mm", "property": "spin–orbit splittings at the band edges", "method": {"name": "r²SCAN with spin–orbit coupling", "program": "dft", "known_error": "In our tests on 11 semiconductors with no atom heavier than tellurium, r²SCAN's split-off energies were typically 5% under the measured ones (in Carrier and Wei, arXiv:cond-mat/0403409), while its gaps are usually too narrow, and its spin splittings have had only one test against measurement (Sakano et al., arXiv:1205.3005)."}, "notes": ["The bands, and so the gap, were made self-consistent with spin–orbit coupling, with no atom moved.", "Coordinates of k are in the reciprocal axes of the conventional cell.", "The remaining notes are on the crystal's structure and ground state.", "The gap of a halide in r²SCAN+rVV10 is typically 25 to 35% too narrow, by our tests.", "With spin–orbit coupling a gap in r²SCAN+rVV10 is usually too narrow, so it needn't be nearer the real one than the gap without."], "values": {"r²SCAN_gap_without_the_coupling_eV": 1.26, "r²SCAN_gap_with_the_coupling_eV": 1.08, "valence_top_at": "zone-boundary point k = (0.5, 0.5, 0)", "conduction_bottom_at": "zone-boundary point k = (0.5, 0.5, 0)", "valence_spin_splitting_meV": 0, "valence_spin_splitting_coefficient_α_eV_Å": 0.09, "conduction_spin_splitting_meV": 0, "conduction_spin_splitting_coefficient_α_eV_Å": "under 0.05"}, "structure": {"cell": {"a": 5.752, "c": 18.494}, "sites": [["Cs", "2a", 0, 0, 0], ["Cs", "2a", 0, 0, 0.2721], ["Sn", "2a", 0, 0, 0.6259], ["I", "2a", 0, 0, 0.7999], ["Br", "2a", 0, 0, 0.4697], ["Br", "4b", 0, 0.5, 0.1304]], "relaxed_in": "r²SCAN+rVV10", "starting_structure": "a calculated one from the Open Quantum Materials Database"}, "ground_state": {"method": "r²SCAN+rVV10", "program": "dft", "energy_above_hull_meV_per_atom": 12, "magnetic_order": "none"}, "notes_on_the_results": {"notes": ["Without the coupling, neither edge is a threefold level that lies clear of the other bands, so no split-off energy is given.", "Spins at the valence edge: the band's two branches lie within 1 meV of each other. Near the zone-boundary point k = (0.5, 0.5, 0) they part by 2αk, with a linear coefficient α of 0.09 eV Å across [0 0 1] and next to nothing along it. The spins circle round the point at right angles to k, in Rashba's pattern. Their component along any one axis makes up at most 55% of their squared length, with each direction of k weighted by its splitting squared. The points that are equivalent to it, or nearly, have other axes, and over them all the share is 50%. Rashba's pattern makes up 100% of the spins' squared length, with the same weights.", "Spins at the conduction edge: the band's two branches lie within 1 meV of each other. Near the zone-boundary point k = (0.5, 0.5, 0) they have no splitting that is linear in k, or one with a coefficient under 0.05 eV Å. The fit gives about 0.031, which is too small to be resolved here."]}, "run_times": {"this_property": ["r²SCAN single point, 2 runs (7 atoms): 5 s (32 k-points) and 11 s (147 k-points) on 4 vCPUs (Intel Xeon).", "r²SCAN single point with band energies, 3 runs (7 atoms, 32 k-points): from 10 s (bands at 14 k-points) to 18 s (bands at 8 k-points) on 4 vCPUs (Intel Xeon), summing to 39 s.", "r²SCAN+SOC single point with band energies (7 atoms, 32 k-points, with a search for the band edges over many further k-points): 26 s on 16 vCPUs (AMD EPYC).", "Together these used 11 vCPU-minutes."]}}